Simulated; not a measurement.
{"formula": "LaCoAl", "space_group": "P2_1/c", "property": "optical response and colour of a metal", "method": {"name": "r²SCAN", "program": "dft", "known_error": "In our tests on 21 metals, its reflectance near 633 nm missed the measured one by 4 percentage points in the median, but by 19 to 28 in copper, TiN and AuAl₂, and in an earlier test by 38 in VN."}, "notes": ["The spectrum is that of independent particles, without local fields or spin–orbit coupling. The free electrons' damping isn't calculated, but taken as 0.1 eV. The transitions between bands are smeared by 0.1 eV, and their lifetimes, which would smooth peaks and dips, are left out.", "A reflectance is a flat surface's at normal incidence, and the colour is that of its mirror reflection in daylight. They and ε are means over polarisations. The film is free-standing and has that mean ε, and the sunlight is AM1.5G. The sphere is far smaller than the wavelength, and a value for a range is a mean over photon energy.", "r²SCAN misplaces the f levels of La, so the transitions from or to them are unreliable.", "The lowest plasmon is taken as the first energy at which ε₁ rises through zero with an ε₂ under 2, or under 5 if that zero is sharp. The strongest peak of energy loss can lie far higher. Over 8 eV ε₁ often grazes zero, so the plasmon can be many eV wide, and another zero could have counted. Its energy hasn't been tested against measurement.", "The remaining notes are on the crystal's structure and ground state.", "r²SCAN puts the magnetic metals Cr, Fe and Co too low in energy beside many of their compounds, so one that has been made can seem unstable, most of all where that element is among its competing phases."], "caution": "The crystal's structure or ground state is in some doubt; see the notes after the results.", "values": {"unscreened_plasma_energy_of_free_electrons_eV": 2.19, "least_unscreened_plasma_energy_over_polarisations_eV": 1.95, "polarisation_of_plasmon_and_onset": "in the direction in which the crystal conducts best", "lowest_plasmon_eV": 13.52, "interband_onset_eV": null, "reflectance_percent": {"450 nm": 48, "550 nm": 48, "633 nm": 49, "650 nm": 49}, "permittivity_at_633_nm": {"ε1": 4.9, "ε2": 20}, "interband_ε2": {"0.5 eV": 55, "0.75 eV": 36, "1 eV": 24, "1.25 eV": 21, "1.5 eV": 22, "2 eV": 19, "3 eV": 17, "5 eV": 7.7}, "colour_CIELAB": {"L*": 75, "a*": 0, "b*": 1, "C*": 1}, "sunlight_absorbed_by_an_opaque_piece_percent": 49, "daylight_through_a_10_nm_film_percent": 24, "width_of_hyperbolic_range_eV": 0.0, "absorption_of_a_small_sphere_in_water_um2_per_um3": {"400 to 700 nm": 13, "700 to 1350 nm": 5.7}, "mean_interband_ε2_from_800_to_2500_nm": 29}, "structure": {"cell": {"a": 6.116, "b": 6.1, "c": 8.735, "beta": 129.16}, "sites": [["La", "4e", 0.1727, 0.1392, 0.3937], ["Co", "4e", 0.3411, 0.6384, 0.3452], ["Al", "4e", 0.3531, 0.6371, 0.6283]], "relaxed_in": "r²SCAN", "starting_structure": "a calculated one from the Alexandria database"}, "ground_state": {"method": "r²SCAN", "program": "dft", "energy_above_hull_meV_per_atom": 64, "magnetic_order": "none"}, "notes_on_the_results": {"notes": ["The free electrons' plasma energy is 2.19 eV (2.4 at 59° from c, 2.2 along b and 2.0 at 20° from a). The plasmon is given for light polarised in the direction in which the crystal conducts best. That polarisation's ε₁ first rises through zero at 0.26 eV, but with an ε₂ of 84 that is too damped to count as a plasmon. The lowest zero that is sharp, or has little loss, is the plasmon at 13.52 eV.", "For light polarised in the direction in which the crystal conducts best, the ε₂ of the transitions between bands is already over 1 at 0.3 eV, the lowest energy that is looked at, so no onset is given. A clear window, in which it stays under 1 just above the plasmon, is looked for only where the plasmon lies under 5 eV.", "At 633 nm, by axis, ε is 1.1 + 25i at 11° from a, 6.2 + 18i at 28° from c and 7.4 + 16i along b. Depending on the polarisation, the reflectance runs from 44 to 58%, a contrast of 14 points.", "The absorption of a small sphere of it in water has no strong, clear peak between 0.5 and 5 eV, but rises to 69 μm² per μm³ by 5 eV. The sphere's plasmon needs ε₁ near −3.5 and a small ε₂.", "From 2.41 eV to 3.45 eV, ε₁ is negative for one polarisation and positive for another, and that is the widest of several such stretches. But to count as hyperbolic it has to be larger in size than ε₂ in both, and no such range is 0.05 eV wide. Within that stretch it comes nearest at 3.04 eV, where ε is −2.3 + 20i nearly perpendicular to the bc plane and 1.6 + 13i at 4° from c.", "The remaining notes are on the crystal's structure and ground state.", "Another structure of this formula, one built by analogy with a form of CeCoAl, in space group C2/m, lies 11 meV per atom below the crystal."]}, "run_times": {"this_property": ["r²SCAN single point with independent-particle optics (12 atoms, 250 k-points, 204 bands, k·p interpolation between the k-points): 65 s on 16 vCPUs (AMD EPYC)."]}}